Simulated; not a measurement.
{"formula": "SrGe(BO3)2", "space_group": "R-3", "property": "large polarons", "method": {"name": "r²SCAN, by Fröhlich's model and Feynman's solution of it, from the band masses, the Born charges and the vibrations at Γ", "program": "dft", "known_error": "In our tests on six simple semiconductors and halides, the electrons' coupling lay within 20% of the value that follows from measurements in five (listed by Devreese, arXiv:cond-mat/0004497) and was half of it in CuCl (whose measured phonon we took from memory), and holes, edges of d or f bands and compounds of Pb, Bi or Po weren't tested."}, "notes": ["Masses are in electron masses, at the polar phonons' energy from each band edge, and α is the Fröhlich coupling. The model leaves out short-range forces, which can trap a carrier whatever its α.", "Here k is in the reciprocal vectors of the cell that is given.", "The remaining notes are on the crystal's structure and ground state.", "The gap in r²SCAN is typically 20 to 30% too narrow, by our tests."], "structure": {"cell": {"a": 4.78, "c": 16.407}, "sites": [["Sr", "3a", 0, 0, 0], ["Ge", "3b", 0, 0, 0.5], ["B", "6c", 0, 0, 0.2292], ["O", "18f", 0.02, 0.4158, 0.9008]], "relaxed_in": "r²SCAN", "starting_structure": "a calculated one, made by putting other elements into a structure from the Materials Project or the Crystallography Open Database and relaxing it with the learned potential PET-OMat"}, "values": {"electron_frohlich_coupling": null, "electron_polaron_binding_meV": null, "electron_polaron_mass_m_e": null, "hole_frohlich_coupling": 7.48, "hole_polaron_binding_meV": null, "hole_polaron_mass_m_e": null, "mean_longitudinal_polar_phonon_meV": 64}, "ground_state": {"method": "r²SCAN", "program": "dft", "energy_above_hull_meV_per_atom": 14, "magnetic_order": "none"}, "notes_on_the_results": {"notes": ["ε∞ is 3.04 and ε₀ is 8.92, and 1/ε∞ − 1/ε₀, as a mean over directions, is 0.217. The longitudinal polar modes that screen most lie between 22 and 173 meV. One mean stands for them only roughly.", "Electrons, at the zone-boundary point k = (0, 0, 1.5): the conductivity mass is 1.3, and α uses ⟨√m⟩² = 1.4. Summed over the polar modes, α is 4.11, and with a mean phonon of 63 meV the length √(ħ/2mω) is 6.5 Å. The polaron is bound by 273 meV, and its mass is 4.0. With the band's anisotropy, the coupling adds to the polaron's mass, to first order, as α = 4.69 would in a round band. By direction and band, the masses run from about 0.97 to 7.9 or more, so one mass stands for them only roughly. The band is no ellipsoid, and by a rough estimate its warping could change the polaron's mass by a tenth to a fifth. None of these numbers for the electrons counts as a value, since in r²SCAN another valley at Γ, or a flat stretch of the band, lies within 0.05 eV of their edge, and the model leaves that out.", "Holes, at the zone-boundary point k = (0.5, 0, 0.5): the conductivity mass is 4.3, and α uses ⟨√m⟩² = 4.8. Summed over the polar modes, α is 7.48, and with a mean phonon of 62 meV the length √(ħ/2mω) is 3.6 Å. The polaron is bound by 551 meV, and its mass is 170. With the band's anisotropy, the coupling adds to the polaron's mass, to first order, as α = 10.15 would in a round band. By direction and band, the masses run from about 1.4 to 21 or more, so one mass stands for them only roughly. The polaron's binding and mass count as no value, since so strongly coupled a carrier may well trap itself and hop, which a large polaron's model doesn't describe. Many carriers would lie further from the edge than the band was followed, so the conductivity mass and the polaron's mass are rough.", "Each band within 0.12 eV of an edge is calculated out to 0.4 Å⁻¹ from it, and interpolated smoothly between the calculated directions. The conductivity mass is from the carriers' mean squared speed in those bands, by Boltzmann's weights. Their kT is set to two fifths of the phonons' energy, so that a parabolic band's current would be carried at that energy.", "For the coupling and the range of masses, a band is taken as a parabola in each direction, which understates α and the polaron's mass where it flattens further out. Where it doesn't reach the phonons' energy, the parabola is fitted where it comes nearest to that, and is rough. In the coupling, a split-off band counts by its Boltzmann factor at 300 K, or is left out if it's over 0.04 eV away and flat in some direction. A polaron's mass is the conductivity mass times the factor that Feynman's whole solution gives for the ellipsoid that best fits its band."]}, "run_times": {"this_property": ["r²SCAN DFPT Γ-point phonons, permittivity and Born charges with their ground state (10 atoms, 98 k-points, further k-points of its own for the field's response): 29 s on 4 vCPUs (Intel Xeon 6975P-C).", "r²SCAN single point with band energies, 4 runs (10 atoms, 98 k-points): from 5 s (bands at 3 k-points) to 15 s (bands at 189 k-points) on 4 vCPUs (AMD EPYC), summing to 35 s.", "Together these used 4.3 vCPU-minutes."]}}